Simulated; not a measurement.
{"defect": "interstitial H", "place": "0.2 Å into the amorphous Al₂O₃ from interface 2, the lower (110) face of In₀.₅Ga₀.₅As under Al₂O₃", "stack": "Al₂O₃ on In₀.₅Ga₀.₅As(110)", "series": ["interstitial H in a stack of Al₂O₃ on In₀.₅Ga₀.₅As(110), by its depth at interface 2, the lower (110) face of In₀.₅Ga₀.₅As under Al₂O₃"], "model": "The clean cell has 262 atoms and is 11.8 × 12.5 Å in the plane. It repeats 18 Å of In₀.₅Ga₀.₅As and 12 Å of amorphous Al₂O₃, with no vacuum. The cell is a periodic stack of 18 Å of In₀.₅Ga₀.₅As(110), at its own r²SCAN lattice in the plane, and 12 Å of amorphous Al₂O₃, of about 3.2 g/cm³. The alloy is ordered, with In and Ga in alternate (110) planes, and Ga in the outer ones. The channel's two faces have 8 Ga–O, 4 As–Al, 2 Ga–H and 2 As–H bonds. The film has just enough oxygen to close every shell. The learned potentials NEP89 and PET-MAD melted the film and cooled it over about 110 ps, with restraints that kept the faces' chosen bonds, the layers and a small dipole, and kept it from crystallising. It was chosen from several such quenches for a clean gap and a weak field in the channel, in r²SCAN. r²SCAN made and undid 12 defects in it, to let it settle, and relaxed its atoms and its period. A real interface has many local structures, and this is only one model. Its faces' As was allowed to bond to the film's metal but not to O, which sets a large dipole. Six As and two Ga atoms there are threefold. In HSE06 the film's bands, and probably its defects' levels with them, lie 1.5 eV lower against the channel than on a cation-terminated (001) face, and the barrier for electrons is 1.2 eV in place of 2.8. Measured barriers are nearer the latter.", "method": "Plane-wave PAW DFT in our DFT code, with waves that fade out about a cutoff of 510 eV and end at 561, the one k-point (¼, ¼, ¼) and 0.01 eV of Gaussian smearing. The meta-GGA r²SCAN and the screened hybrid HSE06 each relaxed all the atoms, at a fixed lattice. The learned potential PET-MAD, which knows no charge, relaxed 78 starts near this site and proposed 32 forms. Rough neutral single points, and then the relaxed states' orbitals, suggested which charges could be stable with the Fermi level between about -1.6 and 2.1 eV on HSE06's scale below. No charge past ±4 was tried, nor past ±2 in a cell that differs from the clean one only by an O atom or an added H. r²SCAN relaxed the likeliest forms, and some that were built by rule, with the charge +1, 0 or −1. In each charge that it held, it also relaxed any new form among the lowest two that another learned potential found from those forms and 32 or more distortions. That search had two rounds, whose starts and forms are counted together, repeats included. The second had more and other distortions, and handed up to twice as many forms to r²SCAN. HSE06 relaxed the lowest of them and further starts, with the charge +1, 0 or −1. Each charge's lowest state was then solved again, in every functional, with a free spin and a search for lower electronic states. A charge counts only if it stays at the defect. Its periodic images are removed by this study's own solution of Komsa and Pasquarello's model, with a Gaussian charge and a fitted dipole between layers of calculated permittivity, lined up at the far atoms. As a check, HSE06 relaxed each state again in a cell of twice the area, without that search. A layer's band edges are calculated apart, in the same functional on a k-mesh, and lined up by the potential at its inner atoms. They are the bulk material's, and lack a thin layer's confinement, though a monolayer's are those of the lone sheet. A crystal's have r²SCAN's shift from spin–orbit coupling, which nothing else has, and a glass's lie in the tails of its bands. No energy has vibrations or temperature.", "known_errors": "Against 10 measured levels of dangling bonds at Si and SiC under SiO₂, HSE06 was 0.58 eV off on average (28% of the gap). That failed our check, as it did no better between like cases than predicting no change. On Si its +1/0 levels were on average 0.31 eV too low (28%), and its 0/−1 levels 0.13 eV too high (12%). On SiC those of a C adatom over a second-layer C, which may not be the measured centre, were 2.01 eV too high (62%). Against 46 measured levels of main-group defects in bulk crystals, placed in the middle of such stacks' channels, HSE06 gave a value for 43, and was 0.13 eV off on average (7% of the gap). That missed our marks, but beat predicting no change between like cases. Against 24 measured levels of transition metals placed likewise, HSE06 was 0.18 eV off on average (13% of the gap). That passed our check. Against 9 measured levels in insulators, which are less surely assigned, HSE06 gave a value for 7, and was 0.54 eV off on average (8% of the insulator's calculated gap), mostly too low. That missed our marks, but beat predicting no change between like cases. Against 36 measured valence offsets at insulators, HSE06 was 0.73 eV off on average (36% of their size), mostly too low. That missed our marks, but beat predicting no change between like cases. HSE06's isotropic hyperfine couplings were a median of 22% from 9 measured ones. That missed our marks, but beat predicting no change between like cases. A 4×4 k-mesh moved r²SCAN's formation energies of seven defects by up to 0.03 eV (about 1%) in a stack on Si that is 12 Å wide, and a Si vacancy's by 0.18 eV (about 5%) in one of 11 Å. The search for forms had one round unless the method says two, and it can miss a lower one, above all in a glass. After one round, a harder search put some charge over 0.1 eV lower in r²SCAN in 18 of 70 random defects, by 0.55 eV on average (19% of those formation energies) and up to 1.3. After two, a third round did so in 8 of 50 others, by 0.47 eV on average (23% of those formation energies) and up to 1.0. A state with fewer than two unpaired electrons had our DFT code's light search for lower electronic states, and its standard one lowered none of 180 such states. In 139 defects, VASP's r²SCAN levels on the same structures differed by 0.02 eV on average (0.8% of the first layer's HSE06 gap).", "notes": ["In charge −1 the atoms ended in different forms in HSE06 and r²SCAN, so part of their difference is one of structure.", "In HSE06's charge −1 the stack has rebonded well beyond the defect, and an atom over 5 Å away has moved by over 1 Å. Its energy and levels include that rearrangement.", "In HSE06's charge 0 the H is no atom or hydride, but still a proton on an anion, and each electron beyond charge +1 lies on the stack's own atoms beside it.", "The defect may have further levels in its own layer's wider gap, since a charge whose orbital lies in the bands of In₀.₅Ga₀.₅As can't be kept on it here.", "At a level outside the gap of In₀.₅Ga₀.₅As, one of the two charges would in time give its carrier to those bands. It stays at the defect here, since this thin cell's gap is wider or its own atoms hold it."], "conventions": "Edges, levels and orbitals count from each functional's own valence edge of In₀.₅Ga₀.₅As, where that layer comes nearest to the defect. A formation energy has the Fermi level there, and exchanges atoms with H₂ molecules. Atoms keep their numbers in the clean stack. The near atoms' places count from the defect's centre, with z across the layers. Each is at its periodic image nearest that, so a bond may cross the cell's edge. An IAO charge is an atom's charge in our DFT code's intrinsic atomic orbitals. A distortion includes any shift of whole layers against each other, which so small a cell can exaggerate.", "band_edges_eV": {"HSE06": {"In₀.₅Ga₀.₅As": {"valence": 0.0, "conduction": 0.52}, "amorphous Al₂O₃": {"valence": -3.28, "conduction": 2.15}}, "HISS": {"In₀.₅Ga₀.₅As": {"valence": 0.0, "conduction": 0.84}, "amorphous Al₂O₃": {"valence": -3.84, "conduction": 2.67}}, "TASK": {"In₀.₅Ga₀.₅As": {"valence": 0.0, "conduction": 0.83}, "amorphous Al₂O₃": {"valence": -2.87, "conduction": 3.25}}, "r²SCAN": {"In₀.₅Ga₀.₅As": {"valence": 0.0, "conduction": 0.19}, "amorphous Al₂O₃": {"valence": -2.64, "conduction": 1.73}}, "G₀W₀ from HSE06, in the bulk crystal, on HSE06's scale, with no like correction to the defect's levels": {"known_error": "G₀W₀'s edges aren't shown to be better than the hybrids'.", "In₀.₅Ga₀.₅As": {"valence": -0.53, "conduction": 0.14}}}, "lowest held charges as the Fermi level rises through the gap of In₀.₅Ga₀.₅As": {"HSE06": ["+1"], "HISS": ["+1", "−1"], "TASK": ["+1", "−1"], "r²SCAN": ["+1"]}, "charge_transition_levels": [{"charges": "+1/0", "eV": {"HSE06": 1.14, "HISS": 1.34, "TASK": 1.48, "r²SCAN": 0.95}, "against In₀.₅Ga₀.₅As": {"over the conduction edge": ["HSE06", "HISS", "TASK", "r²SCAN"]}, "in_HSE06": {"both_charges_can_be_the_lowest": false, "mass_weighted_distortion_angstrom_root_u": 15.2, "that without the shift of the whole In₀.₅Ga₀.₅As against the rest": 12.1, "note": "The two charges differ in their bonds, so the distortion and any relaxation energy include that rebonding, which may have a barrier.", "from the edges of In₀.₅Ga₀.₅As, eV": {"over_valence": 1.14, "under_conduction": -0.62}, "from the edges of amorphous Al₂O₃, eV": {"over_valence": 4.43, "under_conduction": 1.01}, "at the fixed atoms of charge 0": {"vertical_level_eV": 0.06, "relaxation_energy_eV": 1.08}, "eV in a cell of twice the area": 1.18}}, {"charges": "+1/−1", "eV": {"HSE06": 0.58, "HISS": 0.72, "TASK": 0.77, "r²SCAN": 0.35}, "against In₀.₅Ga₀.₅As": {"over the conduction edge": ["HSE06", "r²SCAN"], "in the gap": ["HISS", "TASK"]}, "in_HSE06": {"both_charges_can_be_the_lowest": true, "mass_weighted_distortion_angstrom_root_u": 21.0, "that without the shift of the whole In₀.₅Ga₀.₅As against the rest": 14.9, "note": "The two charges differ in their bonds, so the distortion and any relaxation energy include that rebonding, which may have a barrier.", "from the edges of In₀.₅Ga₀.₅As, eV": {"over_valence": 0.58, "under_conduction": -0.06}, "from the edges of amorphous Al₂O₃, eV": {"over_valence": 3.87, "under_conduction": 1.57}, "eV in a cell of twice the area": 0.6}}, {"charges": "0/−1", "eV": {"HSE06": 0.02, "HISS": 0.1, "TASK": 0.06, "r²SCAN": -0.24}, "against In₀.₅Ga₀.₅As": {"in the gap": ["HSE06", "HISS", "TASK"], "under the valence edge": ["r²SCAN"]}, "in_HSE06": {"both_charges_can_be_the_lowest": false, "mass_weighted_distortion_angstrom_root_u": 30.1, "that without the shift of the whole In₀.₅Ga₀.₅As against the rest": 18.8, "note": "The two charges differ in their bonds, so the distortion and any relaxation energy include that rebonding, which may have a barrier.", "from the edges of In₀.₅Ga₀.₅As, eV": {"over_valence": 0.02, "under_conduction": 0.5}, "from the edges of amorphous Al₂O₃, eV": {"over_valence": 3.3, "under_conduction": 2.13}, "at the fixed atoms of charge 0": {"vertical_level_eV": 1.34, "relaxation_energy_eV": 1.32}, "eV in a cell of twice the area": 0.02}}], "U = E(q+1) + E(q−1) − 2E(q), in eV, by q": {"0": {"HSE06": -1.12, "HISS": -1.24, "TASK": -1.42, "r²SCAN": -1.19}}, "agreement_of_the_functionals": {"formation_energies_of_one_sign": "3 of 3"}, "run_times": ["r²SCAN relaxation in our DFT code, 23 runs (262 to 263 atoms): 150 to 1,423 s each on 16 vCPUs (AMD EPYC, AMD EPYC 9755, Intel Xeon, Intel Xeon 6975P-C, Intel Xeon Platinum 8124M).", "search of the defect's forms with the learned potential PET-MAD, 2 runs (263 atoms): 341 to 389 s each on 16 vCPUs (AMD EPYC).", "r²SCAN single point with a search for lower states in our DFT code, 4 runs (262 to 263 atoms): 126 to 472 s each on 32 vCPUs (AMD EPYC, Intel Xeon).", "r²SCAN rough single points on the proposed forms in our DFT code, 4 runs (263 atoms): 213 to 310 s each on 16 vCPUs (AMD EPYC, Intel Xeon).", "r²SCAN relaxation in our DFT code, 5 runs (263 atoms): 238 to 633 s each on 32 vCPUs (AMD EPYC, AMD EPYC 9755, Intel Xeon).", "relaxations with a learned potential, and not DFT, 5 runs (263 atoms): 6 to 28 s each on one shared H100.", "HSE06 relaxation in our DFT code, 2 runs (262 to 524 atoms): 30 to 64 s each on one H200.", "HSE06 single point with a search for lower states in our DFT code (262 atoms): 59 s on one H200.", "HSE06 relaxation in our DFT code, 4 runs (263 atoms): 308 to 1,364 s each on 32 vCPUs (AMD EPYC, Intel Xeon).", "HSE06 relaxation in our DFT code, 4 runs (263 to 525 atoms): 28 to 149 s each on one H100.", "HSE06 single point with a search for lower states in our DFT code, 5 runs (263 atoms): 56 to 60 s each on one H100.", "HISS single point with a search for lower states in our DFT code, 4 runs (262 to 263 atoms): 71 to 85 s each on one H100.", "TASK single point with a search for lower states in our DFT code, 3 runs (263 atoms): 21 to 25 s each on one H100.", "TASK single point with a search for lower states in our DFT code (262 atoms): 118 s on 32 vCPUs (AMD EPYC).", "r²SCAN relaxation in our DFT code (262 atoms): 21 s on one H100."]}